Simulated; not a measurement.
{"formula": "La3Zn2In3", "space_group": "Immm", "property": "orbital make-up of the electronic states", "method": {"name": "r²SCAN, with Löwdin's projections of the states", "program": "our DFT code", "known_error": "In our tests on 61 crystals, our DFT code and VASP agreed within 0.05 eV on a centre and 1 point on a share nine times in ten, but another choice of orbitals often changes a share by 10 to 60% of itself, and typically moves a centre by 0.1 eV, or by 0.3 for an early metal's d and 0.7 for a metal's p."}, "notes": ["Our DFT code projects the states on free atoms' orbitals, made orthogonal by Löwdin's method, and our own script averages over energy, so counts and shares are approximate.", "A shell's centre is the mean energy of the middle 80% of its filled states, over all its element's atoms, and its marks are the means around their 10% and 90% points. Its count includes its share of the bonds, so a formally empty shell has one too.", "In our tests against measurement (in arXiv:1505.05245 and arXiv:2007.11150), r²SCAN put the d states of Zn and Cd 1.6 to 3.2 eV too high.", "Energies are from the Fermi level, and states are counted down to −12 eV, or −17 for La 5d, Zn 3d, In 5s and In 5p. A shell may have gaps between its marks, so its centre is a mean and needn't be a level. Weight in a distant band can pull a mark far out, and the centre too.", "Densities of states are of both spins, and are converged to about 5%, except beside narrow peaks and in dips. Those at the Fermi level are averaged over about 0.1 eV, so beside a steep edge they take in its tail.", "The rest of the states lies in shells that aren't named, such as most elements' outer s, or in no orbital, as between the atoms. Most metals' empty p shells aren't projected on, so their neighbours' counts and shares take in part of that weight.", "The d shell of La is wide enough to take in part of the neighbours' states, so its weight in the filled states and at the Fermi level can be too high.", "The f shell of La is empty in the free atom, so its count is mixed in from other states, and its weight in the filled states and at the Fermi level depends much on the projection.", "These states are calculated without spin–orbit coupling, which would split In 5p."], "values": {"filled_shells": {"La 5d": {"electrons_per_atom": 2.4, "centre_eV": -1.96, "lower_mark_eV": -5.4, "upper_mark_eV": -0.3}, "La 4f": {"electrons_per_atom": 0.2, "centre_eV": -1.1, "lower_mark_eV": -3.9, "upper_mark_eV": -0.2}, "Zn 3d": {"electrons_per_atom": 9.9, "centre_eV": -7.54, "lower_mark_eV": -7.7, "upper_mark_eV": -7.4}, "In 5s": {"electrons_per_atom": 1.2, "centre_eV": -5.37, "lower_mark_eV": -7.2, "upper_mark_eV": -2.7}, "In 5p": {"electrons_per_atom": 2.2, "centre_eV": -1.84, "lower_mark_eV": -4.9, "upper_mark_eV": -0.5}}, "states_at_the_fermi_level_per_eV_per_atom": 0.47, "mean_states_per_eV_per_atom_in_ranges_from_the_fermi_level": {"−1.5 to 0 eV": 0.66, "−0.3 to 0 eV": 0.55, "0 to 0.3 eV": 0.43, "0 to 1.5 eV": 0.73}, "shares_at_the_fermi_level_percent": {"La 5d": 56, "In 5p": 23, "La 4f": 8, "In 5s": 3, "the rest": 10}, "states_at_the_fermi_level_per_eV_per_atom_of_its_element": {"La 5d": 0.7, "La 4f": 0.096, "Zn 3d": 0.006, "In 5s": 0.041, "In 5p": 0.28}}, "structure": {"cell": {"a": 4.717, "b": 5.113, "c": 17.443}, "sites": [["La", "2a", 0, 0, 0], ["La", "4j", 0.5, 0, 0.3504], ["Zn", "4i", 0, 0, 0.2401], ["In", "2c", 0.5, 0.5, 0], ["In", "4j", 0.5, 0, 0.1462]], "relaxed_in": "r²SCAN", "starting_structure": "a calculated one from the Alexandria database"}, "ground_state": {"method": "r²SCAN", "program": "our DFT code", "energy_above_hull_meV_per_atom": 80, "magnetic_order": "none"}, "notes_on_the_results": {"notes": ["Within 1.5 eV of the Fermi level the density of states, per eV and atom and averaged over about 0.1 eV, is highest (1.40) at the upper end of that range. Within 1.5 eV of the Fermi level it is lowest (0.42) at +0.20 eV."]}, "run_times": {"this_property": ["Our DFT code, r²SCAN single point with density of states (8 atoms, 8×8×8 k-mesh, 15×15×15 k-mesh for the density of states): 23 s on 16 vCPUs (AMD EPYC)."]}}